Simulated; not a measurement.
{"title": "SiH₂Cl₂(g) → SiHCl₂* + H*, at two neighbouring atoms of a step's edge (bare Si and bare Si) on otherwise H-covered 4H-SiC(000-1) with bilayer steps", "sort": "dissociative adsorption", "process": "epitaxy on 4H-SiC from the vapour, or its doping, pretreatment or contamination", "equation": "SiH₂Cl₂(g) → SiHCl₂* + H*", "surface": "H-covered 4H-SiC(000-1) with bilayer steps: the face that ends in C, with a strip of the top bilayer, four zigzag chains wide, that runs along ⟨11-20⟩ and repeats every eight. The slab is two atomic layers thinner between the strips. The site is at the edge that ends in atoms with one dangling bond each. At the other edge, a top atom of Si is bonded to the lower terrace, and one of C bears two H. The terraces are far narrower than an off-axis wafer's, and only one of the polytype's two sorts of bilayer is on top. Each dangling bond bears H, except at the reacting site. The site is two neighbouring atoms of a step's edge (Si and Si), which are bare. What it costs to uncover a site isn't counted. In the equation, * marks a group on the surface.", "molecules": ["dichlorosilane"], "series": [{"series": "dissociative adsorption, as the face changes (reaction: SiH₂Cl₂(g) → SiHCl₂* + H*; crystal: 4H-SiC; cover of the other sites: H)", "what_changes": "the face", "here": "(000-1) with bilayer steps, at two neighbouring atoms of a step's edge (bare Si and bare Si)"}, {"series": "dissociative adsorption, as the reaction changes (crystal: 4H-SiC; face: (000-1) with bilayer steps; cover of the other sites: H; at two neighbouring atoms of a step's edge (bare Si and bare Si))", "what_changes": "the reaction", "here": "SiH₂Cl₂(g) → SiHCl₂* + H*"}, {"series": "dissociative adsorption, as the site changes (reaction: SiH₂Cl₂(g) → SiHCl₂* + H*; crystal: 4H-SiC; face: (000-1) with bilayer steps; cover of the other sites: H)", "what_changes": "the site", "here": "at two neighbouring atoms of a step's edge (bare Si and bare Si)"}], "method": {"slab": "The slab has 6 atomic layers, and was built at the bulk's r²SCAN+rVV10 lattice constants. Its lowest two layers are held, as is the underside's ending of H. The top's reconstruction and cover were chosen, and weren't tested against others. For this record DFT relaxed all but the 96 held atoms of the slab's 230 (Si₈₀C₈₀H₇₀), in a periodic cell of 12.30 by 21.30 Å at 90° (2.62 nm²) that is 25 Å high.", "dft": "Plane-wave PAW DFT in our DFT code, with a cutoff of 510 eV (around which the plane waves fade out), the single k-point (0.25, 0.25), Gaussian smearing of 0.02 eV and a dipole correction. Each gas is one molecule in a box, at the same cutoff. Structures were converged on r²SCAN+rVV10's own forces, to 0.03 eV/Å unless a doubt says otherwise, by our optimiser, in which a learned potential only chooses the next point. Each energy is then a single point with a search for lower electronic states, magnetic ones included. The values in HSE06-D3(BJ), rev-vdW-DF2, RPBE and ωB97M-V are such single points on r²SCAN+rVV10's structures, and not those methods' own minima or saddles. RPBE has no dispersion term, so can put a state that dispersion binds, as it does a large adsorbed molecule, far too high.", "search": "Paths were searched with the potential PET-MAD (PET-MAD-S 1.6, learned from r²SCAN without spin), with D3(BJ) added. From 2 choices of reacting atoms it relaxed 240 poses with the bonds half made, tried to climb from 6 of them to saddles, and drove the bonds from 30 other starts, and found 30 paths, repeats included. One of the lowest paths was then tried in DFT. A path, or another reaction altogether, may exist.", "zero_point_terms": "They are harmonic, from the vibrations of 15 atoms at and around the reacting bonds, with all the others held. Each is for r²SCAN+rVV10's own states, and needn't suit a method whose value is between others.", "warnings": "The optimiser's points go through the program's interface for dynamics, which can warn of a trajectory's energy whenever the search jumps to an unrelated structure. A real change of electronic state at a given structure shows against its single point, and is then listed as a doubt."}, "known_errors": ["This sort of step missed our check against measurements. Against 3 measured activation energies of hydrides' and HCl's sticking on Si(001) and Ge(001), with zero-point terms added and the lowest of our mechanisms for each, r²SCAN+rVV10 was off by 0.33 eV on average (98% of their mean size), and too low in each. On the same structures the error was 0.26 eV (77%) in HSE06-D3(BJ), 0.21 eV (62%) in rev-vdW-DF2, 0.19 eV (57%) in RPBE. An apparent activation energy of sticking is only a rough measure of the saddle's energy from the gas.", "In 94 random steps of this kind, a second search with two to four times the tries found a path more than 0.1 eV lower, or one with no barrier, in 6, where barriers averaged 1.0 eV. Six slower ones hadn't ended, and neither search can find a mechanism that wasn't among its routes.", "On our structures, mostly of non-metals, VASP's single points repeated 133 of r²SCAN+rVV10's barriers to 0.008 eV on average (1% of their mean size), and 159 reaction energies to 0.012 eV (1%). A finer k-mesh moved such values by under 0.01 eV on average (under 1%), and by 0.17 eV at most.", "Energies are electronic ones, extrapolated to no smearing, with no zero-point, thermal or entropy terms and no spin–orbit coupling. They hold for this slab and coverage, and the slab's size wasn't varied for this case."], "doubts": ["Some of these results are doubtful; see the notes after them."], "reacting_bonds": {"where_the_product's_search_began": "SiHCl₂ goes to a surface Si atom and H to the other", "bonds_to_form": ["Si231–Si19", "H234–Si18"], "bonds_to_break": ["Si231–H234"]}, "outcome": "No path for this step was found, so the barrier is unknown. One search ended thus: “The path has a hump, at which no saddle was found.” The product is the lowest that a separate search with the potential found, relaxed by DFT.", "values": [{"quantity": "barrier", "definition": "No path was found.", "eV": null}, {"quantity": "reaction energy", "definition": "The energy of the surface after the step less that of the reactants apart. It's negative where the step releases energy.", "eV": {"r²SCAN+rVV10": -3.08, "HSE06-D3(BJ)": -3.51, "rev-vdW-DF2": -3.11, "RPBE": -2.22, "ωB97M-V": -3.58}, "agreement": "The slab's 4 methods with dispersion agree on the sign, and span 0.50 eV, or 16% of r²SCAN+rVV10's value. RPBE, without dispersion, has the same sign as r²SCAN+rVV10.", "zero_point_term_to_add_eV": {"r²SCAN+rVV10": 0.06}}], "notes": ["RPBE's values are less sure, since the program warned of the surface before the step (changed order)."], "states": {"about": "All of these are r²SCAN+rVV10's, unless a key names another method. An atom's number is its place in the cell, and a bonded neighbour is any atom within about 1.3 times the sum of the covalent radii, which at a saddle can be a mere contact. Energies count from the surface before the step, with any arriving gas far away. Stiff vibrations are the harmonic ones above 1300 cm⁻¹, of the atoms around the reacting bonds alone. Atoms' moments are Hirshfeld's. A slab's gap and edges are those of the whole thin slab at its k-points, surface states and underside included, so they aren't the material's own. Those points omit Γ, so they can overstate even the slab's gap, and serve only to compare states. Where a molecule has no bound empty level, its LUMO is a state of its box. The dipole is the whole cell's, and is positive where its positive end is on top.", "in_order": [{"state": "the surface before the step", "is": "a minimum", "stiff_vibrations_per_cm": [3013, 3014, 3021], "bonded_neighbours_Å": {"Si18": "C1 1.87, C2 1.87, C46 1.88", "Si19": "C3 1.87, C2 1.87, C47 1.88"}, "bader_charges_e": {"Si18": 2.15, "Si19": 2.15}, "moments_muB": {"cell": 2.0, "Si19": 0.6, "Si18": 0.6, "C2": 0.11}, "gap_eV": {"r²SCAN+rVV10": 1.71, "HSE06-D3(BJ)": 2.13}, "band_edges_from_the_vacuum_eV": {"r²SCAN+rVV10": {"highest_filled": -3.64, "lowest_empty": -1.94}, "HSE06-D3(BJ)": {"highest_filled": -3.94, "lowest_empty": -1.81}}, "dipole_e_Å": 2.48}, {"state": "the arriving gas", "is": "a molecule of SiH₂Cl₂", "lengths_Å": {"Si231–H234": 1.47}, "stiff_vibrations_per_cm": [2268, 2280], "bonded_neighbours_Å": {"Si231": "H234 1.47, H235 1.47, Cl232 2.04, Cl233 2.04", "H234": "Si231 1.47"}, "bader_charges_e": {"Si231": 2.91, "H234": -0.68}, "homo_lumo_gap_eV": {"r²SCAN+rVV10": 7.38, "HSE06-D3(BJ)": 8.03}}, {"state": "the surface after the step", "is": "a minimum", "energy_eV": -3.08, "lengths_Å": {"Si231–Si19": 2.41, "H234–Si18": 1.49, "Si231–H234": 3.15}, "stiff_vibrations_per_cm": [2162, 2225, 3009, 3016, 3018], "bonded_neighbours_Å": {"Si18": "H234 1.49, C1 1.86, C2 1.87, C46 1.88", "Si19": "C3 1.86, C2 1.87, C47 1.89, Si231 2.41", "Si231": "H235 1.48, Cl232 2.08, Cl233 2.08, Si19 2.41", "H234": "Si18 1.49"}, "bader_charges_e": {"Si18": 2.88, "Si19": 2.5, "Si231": 1.81, "H234": -0.71, "sum over the atoms from the gas": -1.14}, "gap_eV": {"r²SCAN+rVV10": 3.28, "HSE06-D3(BJ)": 3.88}, "band_edges_from_the_vacuum_eV": {"r²SCAN+rVV10": {"highest_filled": -4.8, "lowest_empty": -1.53}, "HSE06-D3(BJ)": {"highest_filled": -5.21, "lowest_empty": -1.33}}, "dipole_e_Å": 2.11}]}, "structures": {"about": "Positions in Å of the reacting groups and the atoms that hold them, with the vacuum along +z. The slab is periodic in its plane, so two bonded atoms may be printed a cell apart. The minima and saddles are r²SCAN+rVV10's.", "the surface before the step": "C1 1.53 9.73 13.13; C2 4.61 9.72 13.13; C3 7.70 9.73 13.13; Si18 3.07 8.87 12.50; Si19 6.16 8.86 12.50; C46 3.07 8.88 10.62; C47 6.15 8.88 10.62", "the surface after the step": "C1 1.53 9.75 13.12; C2 4.60 9.74 13.13; C3 7.70 9.74 13.13; Si18 3.06 8.88 12.50; Si19 6.16 8.87 12.54; C46 3.07 8.88 10.63; C47 6.15 8.86 10.65; Si231 5.99 6.92 13.95; Cl232 7.39 5.38 14.03; Cl233 6.08 7.82 15.83; H234 3.03 7.48 13.02; H235 4.71 6.18 13.95"}, "notes_on_the_results": {"doubts": ["The single point of the surface before the step has a force of 0.11 eV/Å, where the run that made its structure had 0.02.", "The program warned of the electronic state or energy of the surface before the step (changed order)."]}, "run_times": ["relaxations with the learned potential PET-MAD and D3(BJ) (230 atoms): 50 s on 8 vCPUs (Intel Xeon).", "r²SCAN+rVV10 relaxation in our DFT code, with the learned potential PET-MAD choosing the steps, 6 runs (230 to 235 atoms): 115 to 458 s each on 16 vCPUs (AMD EPYC).", "r²SCAN+rVV10 single point in our DFT code, with a search for lower electronic states, 6 runs (230 to 235 atoms): 311 to 476 s each on 16 vCPUs (AMD EPYC).", "search for the step's paths with the learned potential PET-MAD and D3(BJ), 2 runs (235 atoms): 841 to 3,730 s each on 16 vCPUs (AMD EPYC).", "r²SCAN+rVV10 relaxation of a molecule in our DFT code, with the learned potential PET-MAD choosing the steps (5 atoms): 17 s on 8 vCPUs (AMD EPYC).", "r²SCAN+rVV10 single point of a molecule in our DFT code, with a search for lower electronic states (5 atoms): 21 s on 8 vCPUs (AMD EPYC).", "r²SCAN+rVV10 search for saddles and their ends in our DFT code, with the learned potential PET-MAD choosing the steps, 2 runs (235 atoms): 8,986 to 9,468 s each on 16 vCPUs (AMD EPYC).", "search for the lowest product with the learned potential PET-MAD and D3(BJ) (235 atoms): 1,135 s on 16 vCPUs (AMD EPYC).", "rev-vdW-DF2 single point of a molecule in our DFT code, with a search for lower electronic states (5 atoms): 11 s on 8 vCPUs (AMD EPYC).", "RPBE single point of a molecule in our DFT code, with a search for lower electronic states (5 atoms): 7 s on 8 vCPUs (AMD EPYC).", "HSE06-D3(BJ) single point of a molecule in our DFT code, with a search for lower electronic states (5 atoms): 16 s on 8 vCPUs (AMD EPYC).", "ωB97M-V single point of a molecule in our DFT code, with a search for lower electronic states (5 atoms): 42 s on 8 vCPUs (AMD EPYC).", "rev-vdW-DF2 single point in our DFT code, with a search for lower electronic states, 2 runs (230 to 235 atoms): 139 to 320 s each on 16 vCPUs (AMD EPYC).", "RPBE single point in our DFT code, with a search for lower electronic states, 2 runs (230 to 235 atoms): 95 to 215 s each on 16 vCPUs (AMD EPYC).", "HSE06-D3(BJ) single point in our DFT code, with a search for lower electronic states (230 atoms): 30 s on one H200.", "ωB97M-V single point in our DFT code, with a search for lower electronic states, 2 runs (230 to 235 atoms): 89 to 106 s each on one H200.", "HSE06-D3(BJ) single point in our DFT code, with a search for lower electronic states (235 atoms): 34 s on one H100.", "r²SCAN+rVV10 force constants by finite differences in our DFT code, 2 runs (230 to 235 atoms): 3,084 to 3,853 s each on 16 vCPUs (AMD EPYC, Intel Xeon).", "r²SCAN+rVV10 force constants by finite differences in our DFT code (5 atoms): 58 s on 8 vCPUs (AMD EPYC)."]}